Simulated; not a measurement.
{"formula": "K3NaNp2O6", "space_group": "C2/c", "property": "band gap", "method": {"name": "HSE06, without phonons or spin–orbit coupling", "program": "dft", "known_error": "We have no test on such magnets, and in our tests on four magnetic dioxides of actinides HSE06 missed the measured gap by 0.3 eV on average."}, "notes": ["Whether the gap is direct is judged in the zone of the magnetic cell, which is 4 times as large as the crystal's primitive cell and folds its bands.", "HSE06 with spin–orbit coupling isn't set up here for magnets.", "Spin–orbit coupling, which is left out, splits a partly filled f shell, and may change this gap markedly.", "The remaining notes are on the crystal's structure and ground state.", "A partly filled 5f shell has several states in r²SCAN, and a calculation can end in one that is up to 0.1 eV per atom above the lowest, with another gap and another ranking of the magnetic orders.", "The ground state's moments on neptunium are the spins alone, without the orbital moments that spin–orbit coupling brings. The real moments on neptunium, and their order, may be quite different, or they may vanish.", "r²SCAN puts the filled 5f levels of neptunium too high and the empty ones too low, so the real gap may be much wider than r²SCAN's, as it was by 1.5 to 2 eV in our tests of three dioxides.", "r²SCAN can choose the wrong magnetic order, or give one to a crystal that really has none."], "structure": {"cell": {"a": 6.101, "b": 10.565, "c": 12.528, "beta": 99.29}, "sites": [["K", "4c", 0.25, 0.25, 0], ["K", "8f", 0.2327, 0.0777, 0.4998], ["Na", "4e", 0, 0.9162, 0.25], ["Np", "4e", 0, 0.2503, 0.25], ["Np", "4e", 0, 0.5831, 0.25], ["O", "8f", 0.0973, 0.4164, 0.153], ["O", "8f", 0.1519, 0.1002, 0.1546], ["O", "8f", 0.1524, 0.2681, 0.6535]], "relaxed_in": "r²SCAN", "starting_structure": "a guess, made by putting other elements into another crystal's structure, and relaxing or resizing it with learned potentials"}, "values": {"band_gap_eV": 3.37, "gap_type": "direct", "least_direct_gap_eV": 3.37, "band_gap_with_spin_orbit_eV": null}, "ground_state": {"method": "r²SCAN", "program": "dft", "energy_above_hull_meV_per_atom": 0, "band_gap_eV": 1.37, "magnetic_order": "antiferromagnetic"}, "run_times": {"this_property": ["HSE06 single point with band energies, unfinished (96 atoms, 4 k-points, bands at 1 k-point, spin-polarised): 10 h on 32 vCPUs (Intel Xeon).", "PBEsol+U single point, with its SCF unconverged (96 atoms, 2 k-points, spin-polarised): 4.6 min on 16 vCPUs (Intel Xeon).", "PBEsol+U single point (96 atoms, 2 k-points, spin-polarised): 38 min on 16 vCPUs (Intel Xeon).", "PBEsol+U search for the lowest filling of the orbitals, with its SCF unconverged (96 atoms, 2 k-points, spin-polarised, light settings): 5.1 min on 4 vCPUs (Intel Xeon).", "HSE06 single point with band energies (96 atoms, 4 k-points, bands at 1 k-point, spin-polarised): 89 min on 32 vCPUs (Intel Xeon).", "Together these used 379 vCPU-hours."]}}